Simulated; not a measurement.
{"formula": "Ca3Cu2Zn7", "space_group": "R-3m", "property": "orbital make-up of the electronic states", "method": {"name": "r²SCAN, with Löwdin's projections of the states", "program": "our DFT code", "known_error": "In our tests on 61 crystals, our DFT code and VASP agreed within 0.05 eV on a centre and 1 point on a share nine times in ten, but another choice of orbitals often changes a share by 10 to 60% of itself, and typically moves a centre by 0.1 eV, or by 0.3 for an early metal's d and 0.7 for a metal's p."}, "notes": ["Our DFT code projects the states on free atoms' orbitals, made orthogonal by Löwdin's method, and our own script averages over energy, so counts and shares are approximate.", "A shell's centre is the mean energy of the middle 80% of its filled states, over all its element's atoms, and its marks are the means around their 10% and 90% points. Its count includes its share of the bonds, so a formally empty shell has one too.", "In our tests against measurement (in arXiv:1505.05245 and arXiv:2007.11150), r²SCAN put the d states of Zn and Cd 1.6 to 3.2 eV too high.", "Energies are from the Fermi level, and states are counted down to −12 eV, or −17 for Zn 3d. A shell may have gaps between its marks, so its centre is a mean and needn't be a level. Weight in a distant band can pull a mark far out, and the centre too.", "Densities of states are of both spins, and are converged to about 5%, except beside narrow peaks and in dips. Those at the Fermi level are averaged over about 0.1 eV, so beside a steep edge they take in its tail.", "The empty d shell of Ca is projected on for the shares, and not for the counts.", "The d shell of Ca is wide enough to take in part of the neighbours' states, so its weight at the Fermi level can be too high."], "caution": "Some of these results are doubtful; see the notes after them.", "structure": {"cell": {"a": 5.385, "c": 25.487}, "sites": [["Ca", "3a", 0, 0, 0], ["Ca", "6c", 0, 0, 0.1435], ["Cu", "6c", 0, 0, 0.3335], ["Zn", "3b", 0, 0, 0.5], ["Zn", "18h", 0.1663, 0.8337, 0.2545]], "relaxed_in": "r²SCAN", "starting_structure": "a calculated one from the Alexandria database"}, "values": {"filled_shells": {"Cu 3d": {"electrons_per_atom": 9.8, "centre_eV": -3.08, "lower_mark_eV": -3.8, "upper_mark_eV": -2.5}, "Zn 3d": {"electrons_per_atom": 10.0, "centre_eV": -7.4, "lower_mark_eV": -7.8, "upper_mark_eV": -7.0}}, "states_at_the_fermi_level_per_eV_per_atom": 0.47, "mean_states_per_eV_per_atom_in_ranges_from_the_fermi_level": {"−1.5 to 0 eV": 0.4, "−0.3 to 0 eV": 0.51, "0 to 0.3 eV": 0.41, "0 to 1.5 eV": 0.4}, "shares_at_the_fermi_level_percent": {"Ca 3d": 37, "Cu 3d": 3, "Zn 3d": 1, "the rest": 59}, "states_at_the_fermi_level_per_eV_per_atom_of_its_element": {"Ca 3d": 0.7, "Cu 3d": 0.097, "Zn 3d": 0.008}}, "ground_state": {"method": "r²SCAN", "program": "our DFT code", "energy_above_hull_meV_per_atom": 31, "magnetic_order": "none"}, "notes_on_the_results": {"notes": ["Within 1.5 eV of the Fermi level the density of states, per eV and atom and averaged over about 0.1 eV, is highest (0.50) at −0.25 eV. Within 1.5 eV of the Fermi level it is lowest (0.23) at −1.35 eV.", "The rest of the states lies in shells that aren't named, such as most elements' outer s, or in no orbital, as between the atoms. At the Fermi level it is so large that the named shells are a poor description. Most metals' empty p shells aren't projected on, so their neighbours' counts and shares take in part of that weight."]}, "run_times": {"this_property": ["Our DFT code, r²SCAN single point with density of states, 2 runs (12 atoms, 8×8×8 k-mesh, 14×14×14 k-mesh for the density of states): 33 s each on 16 vCPUs (AMD EPYC).", "Of these, the runs added for the analysis of the shells (methods run: r²SCAN) used 8.8 vCPU-minutes.", "Of these, the runs added for the analysis of the Fermi level (methods run: r²SCAN) used 8.8 vCPU-minutes.", "A calculation may also rest on runs that weren't added for it."]}}